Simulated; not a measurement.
{"formula": "Cu3N", "space_group": "Pm-3m", "property": "relaxed structure and ground state", "method": {"name": "PBE0", "program": "dft", "in_general": "The crystal is relaxed with density functional theory in a plane-wave PAW code, using PBE0, a hybrid functional with a quarter of exact exchange, with spin. DFT starts from a learned potential's guess (PET-MAD or PET-OMat) where that lies near the starting structure, and from the starting structure too where the guess goes far. A few collinear magnetic orders are tried wherever a moment survives, and the relaxation keeps the starting symmetry unless such an order lowers it. All this is at 0 K, for perfectly ordered crystals, without zero-point energy, spin–orbit coupling, a Hubbard U or long-range dispersion forces. Here r²SCAN relaxes each crystal first and searches its magnetic orders. PBE0 then relaxes it again on a coarser k-mesh, and its energy is corrected to the usual mesh by the change that r²SCAN shows between the two. In HSE06, where we tested it, that leaves an error of about 2 meV per atom in an insulator, and up to 20 in a metal. Where both functionals give a crystal no moments and a gap of over 0.15 eV, and r²SCAN shows that the coarser mesh displaces its structure, that is corrected in the same way."}, "values": {"volume_Å3_per_atom": 13.92, "density_g_per_cm3": 6.1, "formation_energy_eV_per_atom": 0.185, "band_gap_eV": 1.58, "least_direct_gap_eV": 2.34, "magnetic_order": "none"}, "structure": {"cell": {"a": 3.819}, "sites": [["Cu", "3c", 0, 0.5, 0.5], ["N", "1b", 0.5, 0.5, 0.5]], "relaxed_in": "PBE0", "starting_structure": "a measured one from the Crystallography Open Database", "before_relaxation": {"space_group": "Pm-3m", "cell": {"a": 3.814}, "sites": [["Cu", "3c", 0, 0.5, 0.5], ["N", "1b", 0.5, 0.5, 0.5]]}}, "measured": ["Measured at an unlisted temperature: a = 3.814 Å (Zachwieja and Jacobs, Journal of the Less-Common Metals 161, 175, 1990; COD 1536894). The relaxed volume is 0.4% larger."], "notes_on_the_results": {"notes": ["Relaxed Cu₃N: space group Pm-3m, 4 atoms in the primitive cell, 13.92 Å³ per atom, 6.10 g/cm³", "Neighbours: Cu has 2 N at 1.91 Å (180° apart) and 8 Cu at 2.70 Å. N has 6 Cu at 1.91 Å [NCu₆ octahedron].", "Formation energy: 0.185 eV per atom, from fcc Cu (space group Fm-3m) and N₂ molecules.", "Magnetism: no moments. No lower state with moments came from a search in r²SCAN, or from a start with high spins in PBE0.", "r²SCAN had relaxed the crystal to 13.58 Å³ per atom.", "Band gap (PBE0): 1.58 eV, indirect, from R to M. The least direct gap is 2.34 eV, at a point near k = (0.5, 0.5, 0.25). On this structure r²SCAN's gap is 0.32 eV, and its least direct gap is 0.89 eV. Here k is in the reciprocal axes of the conventional cell."]}, "run_times": {"this_calculation": ["r²SCAN single point, 7 runs (4 atoms): from 2 s (128 k-points) to 5 s (686 k-points) on 4 vCPUs (AMD EPYC), summing to 27 s.", "r²SCAN relaxation (4 atoms, 500 k-points, 5 steps): 5 s on 4 vCPUs (AMD EPYC).", "PBE0 single point, 3 runs (4 atoms): from 4 s (256 k-points) to 13 s (128 k-points, spin-polarised) on 16 vCPUs, summing to 28 s.", "PBE0 single point, 2 runs (4 atoms, 128 k-points): 9 s and 10 s (spin-polarised) on 16 vCPUs.", "PBEsol+U single point (4 atoms, 54 k-points, spin-polarised): 3 s on 4 vCPUs (AMD EPYC).", "PBE0 relaxation (4 atoms, 128 k-points, 5 steps): 10 s on 16 vCPUs (AMD EPYC).", "r²SCAN single point with band energies, 2 runs (4 atoms, 500 k-points): 5 s (bands at 85 k-points) and 7 s (bands at 13 k-points) on 4 vCPUs.", "Together these used 18 vCPU-minutes."]}}